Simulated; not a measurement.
{"formula": "Pt7InGe2", "space_group": "I4/mmm", "property": "orbital make-up of the electronic states", "method": {"name": "r²SCAN, with Löwdin's projections of the states", "program": "our DFT code", "known_error": "In our tests on 61 crystals, our DFT code and VASP agreed within 0.05 eV on a centre and 1 point on a share nine times in ten, but another choice of orbitals often changes a share by 10 to 60% of itself, and typically moves a centre by 0.1 eV, or by 0.3 for an early metal's d and 0.7 for a metal's p."}, "notes": ["Our DFT code projects the states on free atoms' orbitals, made orthogonal by Löwdin's method, and our own script averages over energy, so counts and shares are approximate.", "A shell's centre is the mean energy of the middle 80% of its filled states, over all its element's atoms, and its marks are the means around their 10% and 90% points. Its count includes its share of the bonds, so a formally empty shell has one too.", "Energies are from the Fermi level, and states are counted down to −12 eV, or −17 for In 5s, In 5p, Ge 4s and Ge 4p. A shell may have gaps between its marks, so its centre is a mean and needn't be a level. Weight in a distant band can pull a mark far out, and the centre too.", "Densities of states are of both spins, and are converged to about 5%, except beside narrow peaks and in dips. Those at the Fermi level are averaged over about 0.1 eV, so beside a steep edge they take in its tail.", "The rest of the states lies in shells that aren't named, such as most elements' outer s, or in no orbital, as between the atoms. Most metals' empty p shells aren't projected on, so their neighbours' counts and shares take in part of that weight.", "These states are calculated without spin–orbit coupling, which would split In 5p and Pt 5d."], "structure": {"cell": {"a": 4.041, "c": 20.078}, "sites": [["Pt", "2a", 0, 0, 0], ["Pt", "4d", 0, 0.5, 0.25], ["Pt", "8g", 0, 0.5, 0.1011], ["In", "2b", 0, 0, 0.5], ["Ge", "4e", 0, 0, 0.1739]], "relaxed_in": "r²SCAN", "starting_structure": "a calculated one from the Alexandria database"}, "values": {"filled_shells": {"Pt 5d": {"electrons_per_atom": 9.0, "centre_eV": -3.42, "lower_mark_eV": -5.9, "upper_mark_eV": -1.3}, "In 5s": {"electrons_per_atom": 1.1, "centre_eV": -6.82, "lower_mark_eV": -8.9, "upper_mark_eV": -1.2}, "In 5p": {"electrons_per_atom": 2.1, "centre_eV": -4.6, "lower_mark_eV": -7.5, "upper_mark_eV": -1.4}, "Ge 4s": {"electrons_per_atom": 1.4, "centre_eV": -10.29, "lower_mark_eV": -11.7, "upper_mark_eV": -3.4}, "Ge 4p": {"electrons_per_atom": 2.8, "centre_eV": -5.18, "lower_mark_eV": -7.3, "upper_mark_eV": -1.4}}, "states_at_the_fermi_level_per_eV_per_atom": 0.34, "mean_states_per_eV_per_atom_in_ranges_from_the_fermi_level": {"−1.5 to 0 eV": 0.58, "−0.3 to 0 eV": 0.39, "0 to 0.3 eV": 0.3, "0 to 1.5 eV": 0.32}, "shares_at_the_fermi_level_percent": {"Pt 5d": 60, "Ge 4p": 13, "In 5p": 6, "Ge 4s": 3, "In 5s": 1, "the rest": 16}, "states_at_the_fermi_level_per_eV_per_atom_of_its_element": {"Pt 5d": 0.29, "In 5s": 0.05, "In 5p": 0.2, "Ge 4s": 0.056, "Ge 4p": 0.23}}, "ground_state": {"method": "r²SCAN", "program": "our DFT code", "energy_above_hull_meV_per_atom": 4, "magnetic_order": "none"}, "notes_on_the_results": {"notes": ["Within 1.5 eV of the Fermi level the density of states, per eV and atom and averaged over about 0.1 eV, is highest (1.04) at the lower end of that range. Within 1.5 eV of the Fermi level it is lowest (0.23) at +0.65 eV."]}, "run_times": {"this_property": ["Our DFT code, r²SCAN single point with density of states (10 atoms, 9×9×9 k-mesh, 17×17×17 k-mesh for the density of states): 93 s on 16 vCPUs (Intel Xeon)."]}}